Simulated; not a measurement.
{"step": "Ru(chd)* → Ru(cyclo[CH2CHCHCHCHCH])* + H*", "abbreviations": {"chd": "1,3-cyclohexadiene, C6H8"}, "face": "Ru(10-11)", "about": "Part of a network of reactions for the thermal atomic layer deposition of Ru on itself. The slab was cut from the crystal at rev-vdW-DF2's lattice (a = 2.711, c = 4.276 Å), and is 6.5 Å thick, with its lowest 50% of atoms held. In rev-vdW-DF2 its surface energy is 10% above that of the lowest face that was tried, (0001). In rev-vdW-DF2's tests of this slab with Cl, CO and an adatom, a finer k-mesh than the energies' moved an energy of adsorption by up to 0.02 eV (1.0%), a wider cell (where the site was the same) by 0.008 eV (0.4%), and more held layers by 0.09 eV (4.8%), where the percentages are of those energies' mean size.", "method": "Plane-wave PAW DFT in our DFT code. rev-vdW-DF2 made the structures and vibrations, from starts that learned potentials proposed, and r²SCAN+rVV10, optB88-vdW and RPBE are single points on those structures. optB88-vdW is close kin to rev-vdW-DF2, so their agreement shows little, and RPBE has no dispersion, so it binds large fragments too weakly. A star marks what is adsorbed. Each fragment is alone in its cell on a clean face, where a film that grows is crowded and rough. Energies are electronic, with no zero-point energy unless they say so. The slab is Ru56, with its lowest 28 atoms held, in a cell of 0.93 nm² by 25 Å, with a dipole correction. Its k-mesh is 2×2 shifted for structures and 3×3 for energies, which are extrapolated from a Gaussian smearing of 0.2 eV. Each energy had a search for lower electronic states. rev-vdW-DF2's also tested for a magnet, and the other methods have spin only where it found one. Wavenumbers are with the slab held still, so by the reduced mass the stretch of a bond to one of its atoms is too low, by up to about half where that atom is much the lighter. Reactants and products are each at their lowest found, and apart, from runs that aren't among those timed here. Atoms count as bonded within 1.22 times the sum of their covalent radii plus 0.1 Å, and hollows of different stacking aren't told apart.", "search": "The learned potential PET-MAD began 18 scans and 40 guesses with the bonds half made, and refined the lowest, which it also tried at 24 other places. Another learned potential climbed from 32 copies of the lowest tops. DFT tried 4 of the lowest paths, and a lower one may exist. Moves between sites and conformers are taken to be faster than the step. One calculator jumped between all these structures, which is the likely cause of any warning on its trajectory's energy.", "known_errors": ["Against 15 barriers of small molecules on Ru, Rh, Ir and NiAl, derived from measurements (three are those of functionals that match molecular beams, one of them RPBE), the mean absolute error was 0.41 eV (46% of the mean size) in rev-vdW-DF2, 0.50 (55%) in r²SCAN+rVV10, 0.35 (39%) in optB88-vdW and 0.16 (18%) in RPBE. On average rev-vdW-DF2 put the 7 from the gas 0.56 eV (77%) too low, the 5 splittings on the surface 0.29 eV (31%) too low and the 3 recombinations 0.28 eV (22%) too high. In rev-vdW-DF2, 29 differences between them of over 0.2 eV (0.87 on average) were 58% off, and 86% had the right sign. So rev-vdW-DF2 missed our pass mark (0.2 eV and 25%, with differences under 50% off and 85% right in sign). RPBE met it. Trends between faces are barely tested. No measured case had a halogen, a precursor or a large ligand, or was on Mo or a silicide.", "In all 26 whole reactions that were checked against tabulated enthalpies (of metal halides, carbonyls and RuO₄), all four methods put the way from the gaseous precursor to the film too far uphill, by a mean 1.6 to 1.9 eV a molecule (47% to 57% of the mean size). Their spread doesn't show this error, and how it's shared among the steps is unknown.", "A random 162 steps were searched again on PET-MAD alone, about three times as hard and from another seed. In rev-vdW-DF2 its top was over 0.1 eV lower (about 14% of a typical barrier) in 24, and that much higher in 11. Only 10 of the lower ones were converged saddles that lead to the products, and those were at most 0.5 eV lower.", "As a test of the program alone, VASP made r²SCAN+rVV10 single points on the same structures for 1099 steps of smaller fragments without spin. Its barriers differed from our DFT code's by a mean 0.004 eV (0.6% of their mean size), and by at most 0.03."], "outcome": "The top is a saddle that was converged on DFT's forces, with a negative curvature along its mode. DFT relaxations from its two sides gave the structures before and after it. Those could stop at 0.05 eV/Å, so either may be a shelf and no true minimum.", "top_above_the_reactants_eV": {"r²SCAN+rVV10": 0.66, "optB88-vdW": 0.62, "RPBE": 0.26}, "reaction_energy_eV": {"rev-vdW-DF2": -0.67, "r²SCAN+rVV10": -0.79, "optB88-vdW": -0.51, "RPBE": -0.35, "range": "0.44 eV, 76% of their mean size (0.28 eV without RPBE)", "signs": "agree"}, "rates": {"about": "By transition-state theory, at kT/h over the highest in free energy of the top and the two sides, with no tunnelling, diffusion or count of equivalent paths. Where two fragments meet, a constant is per site, and is to be multiplied by both coverages. The adsorbate's atoms vibrate harmonically on a rigid slab, with imaginary modes and those under 50 cm⁻¹ raised to that, which understates the entropy of what is loosely bound.", "°C": [200, 300, 400], "forward": {"rev-vdW-DF2_zero_point_change_to_the_top_eV": -0.08, "rev-vdW-DF2_prefactor_over_the_top_at_300_°C_per_s": "2.9e+13", "log10_rate_constant_per_s": {"rev-vdW-DF2": [8.3, 9.2, 9.9], "r²SCAN+rVV10": [7.3, 8.4, 9.2], "optB88-vdW": [7.7, 8.8, 9.5], "RPBE": [11.5, 11.9, 12.2], "range": [4.2, 3.5, 3.0], "range_without_RPBE": [1.0, 0.8, 0.7]}}, "backward": {"rev-vdW-DF2_zero_point_change_to_the_top_eV": 0.09, "rev-vdW-DF2_prefactor_over_the_top_at_300_°C_per_s": "1.1e+14", "log10_rate_constant_per_s": {"rev-vdW-DF2": [-0.1, 2.4, 4.2], "r²SCAN+rVV10": [-2.3, 0.6, 2.6], "optB88-vdW": [1.1, 3.4, 5.0], "RPBE": [6.5, 7.8, 8.8], "range": [8.8, 7.2, 6.2], "range_without_RPBE": [3.4, 2.8, 2.4]}}}, "in_rev-vdW-DF2": {"apart": {"Ru(chd)*": "Ru to 5 Ru; C to 1 Ru (×3)", "Ru(cyclo[CH2CHCHCHCHCH])*": "Ru to 5 Ru; C to 1 Ru (×4)", "H*": "H to 3 Ru"}, "along_the_path": {"before": {"eV_against_the_top_on_the_structures_mesh": -0.09, "parting_C8–H9_Å": 1.18, "bonded": "Ru to 4 Ru"}, "top": {"eV_against_the_top_on_the_structures_mesh": 0.0, "parting_C8–H9_Å": 1.48, "bonded": "Ru to 4 Ru"}, "after": {"eV_against_the_top_on_the_structures_mesh": -0.48, "parting_C8–H9_Å": 2.56, "bonded": "Ru to 4 Ru; H to 1 Ru"}}, "at_the_top": {"bonds_to_the_slab_Å": {"Ru1–Ru(s)": [2.55, 2.59, 2.62, 2.63]}, "own_bonds_Å": {"Ru1–C2": 2.26, "Ru1–C4": 2.26, "C2–C4": 1.43, "Ru1–C6": 2.21, "C4–C6": 1.42, "Ru1–C8": 2.26, "C6–C8": 1.45, "Ru1–H9": 1.71, "C8–C11": 1.52, "Ru1–C14": 2.29, "C2–C14": 1.41, "C11–C14": 1.52}, "bader_charge_e": 0.18, "bader_charges_e": {"Ru1": 0.26, "C2": -0.09, "C4": -0.09, "C6": -0.1, "C8": -0.07, "C11": 0.08, "C14": -0.1}, "work_function_eV": {"clean": 5.2, "with_it": 4.01}, "d_band_centre_of_the_bonded_atoms_when_clean_eV": -1.38, "largest_move_of_a_slab_atom_Å": 0.09, "wavenumbers_cm-1": "760i 50 54 60 109 119 140 257 289 332 364 441 539 546 592 715 766 812 864 873 887 911 936 982 1022 1052 1063 1114 1127 1166 1272 1300 1360 1394 1426 1431 1469 1674 2877 2985 3014 3075 3087 3093 3108", "structure_Å": "Ru1 0.00 0.00 1.64; C2 -1.22 -0.66 3.42; H3 -2.24 -1.02 3.25; C4 -0.99 0.75 3.53; H5 -1.83 1.45 3.56; C6 0.34 1.23 3.44; H7 0.53 2.30 3.37; C8 1.43 0.27 3.37; H9 1.68 -0.09 1.95; H10 2.44 0.70 3.42; C11 1.20 -1.10 3.96; H12 1.18 -1.10 5.07; H13 2.00 -1.79 3.64; C14 -0.12 -1.53 3.34; H15 -0.30 -2.59 3.14; Ru(s) 1.24 1.38 -0.24; Ru(s) 1.26 -1.33 -0.23; Ru(s) -1.43 1.45 0.04; Ru(s) -1.41 -1.40 0.04"}}, "doubts": ["Some of these results are doubtful; see the notes after them."], "notes_on_the_results": {"doubts": ["Ru(chd)* has a ring that lies on the slab, and holds its Ru by only one carbon, so it's well on the way to splitting.", "Ru(cyclo[CH2CHCHCHCHCH])* has a ring that lies on the slab, and holds its Ru by only one carbon, so it's well on the way to splitting."]}, "run_times": ["a search for a fragment's poses with the learned potential PET-MAD (71 atoms): 353 s on 16 vCPUs (AMD EPYC).", "a search for a step's saddles with the learned potential PET-MAD (71 atoms): 1,771 s on 16 vCPUs (Intel Xeon).", "rev-vdW-DF2 search for a saddle and its ends in our DFT code, with the learned potential PET-MAD choosing the steps, 2 runs (71 atoms): 420 to 616 s each on 16 vCPUs (AMD EPYC).", "rev-vdW-DF2 relaxation of a slab in our DFT code (56 atoms): 27 s on 16 vCPUs (AMD EPYC).", "rev-vdW-DF2 single point on a slab in our DFT code, with a search for lower electronic states, 3 runs (56 to 71 atoms): 19 to 386 s each on 16 vCPUs (AMD EPYC).", "r²SCAN+rVV10 single point on a slab in our DFT code, with a search for lower electronic states, 2 runs (56 to 71 atoms): 107 to 168 s each on 16 vCPUs (AMD EPYC).", "optB88-vdW single point on a slab in our DFT code, with a search for lower electronic states, 2 runs (56 to 71 atoms): 55 to 68 s each on 16 vCPUs (AMD EPYC, Intel Xeon).", "RPBE single point on a slab in our DFT code, with a search for lower electronic states, 2 runs (56 to 71 atoms): 29 to 53 s each on 16 vCPUs (AMD EPYC, Intel Xeon).", "searches for saddles and their ends with a learned potential, and not DFT (71 atoms): 18 s on one shared H100.", "rev-vdW-DF2 force constants of an adsorbate by finite differences in our DFT code, 3 runs (71 atoms): 321 to 667 s each on 16 vCPUs (AMD EPYC, Intel Xeon)."]}